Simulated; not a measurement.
{"formula": "InTa3O9", "space_group": "P2_1/m", "property": "phonon spectrum", "method": {"name": "harmonic phonons by finite displacements in r²SCAN", "program": "Our DFT code for the forces and phonopy 4.13 for the interpolation, with our own scripts for the force constants and sums", "known_error": "In our tests of r²SCAN, 11 of 136 crystals with a measured structure had an imaginary mode, and in 7 crystals whose lowest mode was at 20i to 73i cm⁻¹, VASP's lay within 9 cm⁻¹ of it."}, "notes": ["The force constants are from frozen waves at 8 distinct wavevectors, on a superlattice that is at least 10 Å across.", "The LO–TO splitting is from Born charges and ε∞ found by perturbation theory in our DFT code with r²SCAN.", "The zone's boundary is listed only where a wave doubles the cell.", "The dispersion's lines are in the reciprocal axes of the conventional cell, and run from Γ up to the wave that doubles the primitive cell. A point with * is interpolated, which is least sure for the lowest branches, and can make a real mode imaginary. At ζ = 0 the longitudinal modes have their shift for that direction.", "A negative frequency is an imaginary one.", "Wavevectors q are in the reciprocal axes of the conventional cell.", "The values leave out spin–orbit coupling.", "The remaining notes are on the crystal's structure and ground state.", "In a wide-gap oxide of Ti, V, Nb, Ta, Mo or W, the gap in r²SCAN is typically 0 to 15% below the measured edge of absorption, by our tests."], "caution": "Some of these results are doubtful; see the notes after them.", "values": {"has_imaginary_modes": true, "most_imaginary_frequency_cm-1": -36, "most_imaginary_at": "q = (1/2, 0, 1/2)", "highest_frequency_cm-1": 967, "optical_frequencies_at_gamma_cm-1": [-32, 58, 66, 79, 80, 97, 100, 112, 113, 134, 136, 142, 148, 154, 163, 173, 182, 185, 186, 197, 201, 209, 210, 224, 231, 251, 252, 268, 272, 284, 285, 288, 301, 306, 313, 324, 336, 337, 347, 355, 356, 366, 374, 388, 389, 399, 414, 419, 425, 433, 443, 452, 456, 457, 462, 475, 480, 497, 520, 535, 575, 575, 603, 607, 632, 646, 658, 674, 677, 701, 829, 846, 854, 946, 962], "frequencies_at_zone_boundary_cm-1": {"q = (1/2, 0, 1/2)": [-36, 19, 61, 66, 68, 71, 72, 81, 89, 102, 119, 130, 133, 133, 136, 150, 160, 161, 185, 189, 189, 195, 200, 218, 222, 223, 238, 238, 248, 260, 267, 284, 284, 289, 294, 295, 306, 311, 321, 326, 336, 339, 348, 355, 365, 384, 386, 388, 397, 406, 412, 425, 433, 444, 459, 468, 470, 498, 503, 508, 517, 517, 524, 573, 578, 603, 615, 615, 632, 666, 679, 698, 803, 822, 851, 856, 949, 959], "q = (0, 0, 1/2)": [-30, 33, 54, 57, 69, 77, 79, 79, 87, 98, 101, 111, 125, 130, 145, 160, 160, 165, 171, 172, 184, 194, 196, 196, 215, 223, 243, 246, 246, 266, 276, 277, 285, 286, 311, 312, 312, 323, 332, 334, 343, 358, 365, 367, 368, 381, 385, 395, 406, 412, 422, 428, 438, 439, 458, 466, 468, 473, 473, 496, 518, 525, 528, 577, 600, 607, 628, 630, 654, 664, 678, 700, 700, 831, 873, 920, 946, 959], "q = (1/2, 0, 0)": [-30, 38, 55, 66, 69, 72, 89, 89, 91, 93, 101, 113, 115, 139, 144, 151, 157, 165, 170, 189, 199, 200, 205, 210, 228, 228, 230, 232, 252, 257, 261, 284, 286, 287, 296, 298, 301, 306, 315, 341, 355, 361, 372, 373, 378, 382, 384, 393, 398, 398, 413, 418, 433, 443, 462, 465, 470, 480, 497, 514, 516, 522, 526, 574, 576, 597, 602, 619, 630, 662, 683, 696, 795, 846, 848, 862, 945, 957], "q = (0, 1/2, 0)": [41, 41, 48, 48, 81, 81, 99, 99, 129, 129, 137, 137, 144, 144, 151, 151, 167, 167, 175, 175, 186, 186, 201, 201, 214, 214, 237, 237, 252, 252, 268, 268, 281, 281, 293, 293, 303, 303, 326, 326, 344, 344, 374, 374, 383, 383, 403, 403, 407, 407, 427, 427, 437, 437, 448, 448, 461, 461, 495, 495, 539, 539, 591, 591, 608, 608, 629, 629, 660, 660, 682, 682, 823, 823, 846, 846, 952, 952], "q = (1/2, 1/2, 1/2)": [58, 58, 69, 69, 80, 80, 105, 105, 120, 120, 138, 138, 143, 143, 155, 155, 166, 166, 169, 169, 184, 184, 207, 207, 224, 224, 252, 252, 263, 263, 271, 271, 286, 286, 294, 294, 317, 317, 323, 323, 342, 342, 362, 362, 376, 376, 395, 395, 405, 405, 414, 414, 436, 436, 463, 463, 481, 481, 491, 491, 543, 543, 594, 594, 602, 602, 614, 614, 645, 645, 674, 674, 829, 829, 839, 839, 951, 951], "q = (0, 1/2, 1/2)": [62, 62, 68, 68, 75, 75, 103, 103, 126, 126, 129, 129, 143, 143, 153, 153, 161, 161, 171, 171, 190, 190, 196, 196, 232, 232, 236, 236, 252, 252, 266, 266, 291, 291, 300, 300, 321, 321, 328, 328, 338, 338, 363, 363, 386, 386, 398, 398, 418, 418, 431, 431, 442, 442, 453, 453, 457, 457, 496, 496, 535, 535, 593, 593, 602, 602, 628, 628, 663, 663, 683, 683, 788, 788, 884, 884, 950, 950], "q = (1/2, 1/2, 0)": [65, 65, 78, 78, 86, 86, 100, 100, 111, 111, 120, 120, 145, 145, 156, 156, 164, 164, 172, 172, 179, 179, 213, 213, 220, 220, 255, 255, 260, 260, 264, 264, 283, 283, 307, 307, 325, 325, 335, 335, 338, 338, 371, 371, 380, 380, 395, 395, 406, 406, 418, 418, 439, 439, 450, 450, 479, 479, 494, 494, 544, 544, 594, 594, 598, 598, 612, 612, 639, 639, 677, 677, 822, 822, 855, 855, 948, 948]}, "dispersion_cm-1": {"(ζ, 0, 0)": {"ζ = 0": [-32, 0, 0, 0, 58, 66, 79, 80, 97, 101, 112, 113, 134, 136, 142, 154, 158, 173, 173, 185, 186, 197, 201, 209, 210, 214, 226, 231, 252, 254, 268, 272, 284, 285, 288, 301, 310, 313, 324, 337, 343, 347, 355, 366, 374, 388, 389, 398, 411, 414, 419, 433, 443, 452, 456, 457, 461, 475, 480, 485, 508, 520, 535, 575, 588, 603, 607, 632, 658, 674, 677, 701, 755, 846, 854, 890, 946, 962], "ζ = 1/4*": [-30, 23, 56, 63, 64, 72, 75, 79, 94, 96, 102, 118, 122, 127, 148, 156, 160, 167, 168, 189, 196, 196, 207, 216, 218, 223, 227, 233, 246, 262, 263, 275, 281, 290, 290, 298, 309, 313, 314, 335, 349, 354, 370, 377, 377, 383, 388, 393, 399, 411, 417, 426, 430, 444, 459, 465, 465, 480, 485, 493, 513, 523, 534, 573, 589, 591, 606, 630, 638, 671, 683, 695, 777, 845, 858, 867, 948, 960], "ζ = 1/2": [-30, 38, 55, 66, 69, 72, 89, 89, 91, 93, 101, 113, 115, 139, 144, 151, 157, 165, 170, 189, 199, 200, 205, 210, 228, 228, 230, 232, 252, 257, 261, 284, 286, 287, 296, 298, 301, 306, 315, 341, 355, 361, 372, 373, 378, 382, 384, 393, 398, 398, 413, 418, 433, 443, 462, 465, 470, 480, 497, 514, 516, 522, 526, 574, 576, 597, 602, 619, 630, 662, 683, 696, 795, 846, 848, 862, 945, 957]}, "(0, ζ, 0)": {"ζ = 0": [0, 0, 0, 12, 59, 66, 79, 83, 99, 100, 113, 134, 136, 142, 148, 154, 163, 171, 173, 182, 186, 197, 201, 205, 210, 224, 231, 251, 252, 254, 268, 284, 285, 285, 288, 305, 313, 324, 330, 336, 337, 347, 356, 363, 374, 388, 389, 397, 399, 414, 419, 425, 433, 443, 453, 457, 461, 474, 480, 497, 520, 532, 535, 575, 602, 607, 632, 646, 658, 672, 677, 701, 800, 829, 846, 857, 946, 962], "ζ = 1/4*": [20, 23, 53, 70, 75, 77, 80, 89, 106, 106, 123, 133, 134, 145, 149, 155, 164, 170, 176, 181, 190, 191, 203, 204, 212, 220, 232, 240, 255, 255, 269, 271, 282, 286, 294, 303, 306, 309, 328, 335, 345, 347, 367, 367, 378, 383, 388, 397, 407, 414, 418, 433, 435, 437, 450, 453, 454, 472, 493, 500, 517, 556, 556, 566, 603, 616, 629, 648, 650, 670, 677, 695, 807, 830, 844, 854, 947, 960], "ζ = 1/2": [41, 41, 48, 48, 81, 81, 99, 99, 129, 129, 137, 137, 144, 144, 151, 151, 167, 167, 175, 175, 186, 186, 201, 201, 214, 214, 237, 237, 252, 252, 268, 268, 281, 281, 293, 293, 303, 303, 326, 326, 344, 344, 374, 374, 383, 383, 403, 403, 407, 407, 427, 427, 437, 437, 448, 448, 461, 461, 495, 495, 539, 539, 591, 591, 608, 608, 629, 629, 660, 660, 682, 682, 823, 823, 846, 846, 952, 952]}, "(0, 0, ζ)": {"ζ = 0": [-32, 0, 0, 0, 58, 66, 79, 80, 97, 103, 112, 113, 134, 142, 143, 154, 154, 164, 173, 185, 186, 191, 201, 209, 210, 211, 231, 245, 252, 268, 272, 284, 285, 287, 290, 301, 313, 324, 336, 337, 339, 347, 355, 362, 366, 379, 388, 389, 414, 419, 420, 433, 441, 443, 456, 456, 461, 475, 480, 487, 520, 524, 535, 575, 603, 607, 621, 632, 658, 674, 677, 691, 701, 846, 854, 920, 946, 962], "ζ = 1/4*": [-30, 21, 34, 50, 63, 73, 75, 79, 91, 96, 108, 117, 119, 144, 149, 156, 156, 164, 172, 178, 187, 189, 200, 203, 214, 217, 237, 246, 251, 261, 270, 283, 284, 289, 302, 308, 311, 324, 334, 335, 344, 349, 363, 363, 367, 379, 388, 392, 411, 416, 418, 431, 438, 440, 460, 461, 463, 474, 476, 492, 519, 524, 532, 576, 601, 607, 624, 631, 657, 669, 676, 696, 700, 836, 865, 920, 946, 961], "ζ = 1/2": [-30, 33, 54, 57, 69, 77, 79, 79, 87, 98, 101, 111, 125, 130, 145, 160, 160, 165, 171, 172, 184, 194, 196, 196, 215, 223, 243, 246, 246, 266, 276, 277, 285, 286, 311, 312, 312, 323, 332, 334, 343, 358, 365, 367, 368, 381, 385, 395, 406, 412, 422, 428, 438, 439, 458, 466, 468, 473, 473, 496, 518, 525, 528, 577, 600, 607, 628, 630, 654, 664, 678, 700, 700, 831, 873, 920, 946, 959]}}, "density_of_states": {"bin_width_cm-1": 50, "percent_of_modes": [1, 10, 8, 9, 7, 9, 9, 8, 8, 7, 4, 4, 5, 4, 0, 1, 2, 2, 1, 2], "percent_imaginary": 0.2}, "mean_frequency_cm-1": null, "zero_point_energy_meV_per_atom": null, "vibrational_entropy_J_per_K_mol_atoms": null, "isochoric_heat_capacity_J_per_K_mol_atoms": null}, "structure": {"cell": {"a": 5.126, "b": 7.393, "c": 8.279, "beta": 91.99}, "sites": [["In", "2e", 0.0268, 0.25, 0.4411], ["Ta", "2a", 0, 0, 0], ["Ta", "4f", 0.474, 0.0078, 0.6964], ["O", "2e", 0.1083, 0.25, 0.9766], ["O", "2e", 0.3244, 0.25, 0.6502], ["O", "2e", 0.3955, 0.25, 0.3177], ["O", "4f", 0.15, 0.5691, 0.7854], ["O", "4f", 0.2552, 0.5527, 0.4718], ["O", "4f", 0.3287, 0.5601, 0.1204]], "relaxed_in": "r²SCAN", "starting_structure": "a calculated one from the Materials Project"}, "ground_state": {"method": "r²SCAN", "program": "our DFT code", "energy_above_hull_meV_per_atom": 55, "magnetic_order": "none"}, "notes_on_the_results": {"notes": ["There are imaginary modes at 4 of the 8 wavevectors that were calculated. The lowest calculated mode is 36i cm⁻¹ at q = (1/2, 0, 1/2). It has 86% of its kinetic energy on Ta. Ta moves furthest. So the crystal would distort at 0 K, unless zero-point motion prevents it. Heat can make such a structure stable, which harmonic phonons can't show.", "The optical frequencies at Γ are without the shift of the longitudinal modes, which takes none above the highest.", "The sums over the modes don't count as values, since they need every mode to be real. With every imaginary mode, which is 0.2% of all, taken as a real one of the same size, the sums over the zone give a mean frequency of 364 cm⁻¹, a zero-point energy of 67.7 meV per atom, and at 298 K an entropy of 20.3 and a heat capacity of 18.9 J/(K·mol of atoms).", "The remaining notes are on the crystal's structure and ground state.", "Learned potentials relaxed some other structures of this formula and put them higher, and DFT didn't calculate them, so one may still be lower."]}, "run_times": {"this_property": ["Our DFT code, r²SCAN single point, 47 runs (26 atoms, 32 k-points): 28 to 45 s each on 4 vCPUs (AMD EPYC), summing to 27 min.", "Our DFT code, r²SCAN single point, 149 runs (52 atoms, 16 k-points): 15 to 69 s each on 16 vCPUs, summing to 59 min.", "Our DFT code, r²SCAN DFPT permittivity and Born charges with their ground state (26 atoms, 36 k-points, further k-points of its own for the field's response): 28 s on 16 vCPUs (AMD EPYC).", "phonopy, phonon spectrum and thermal properties from given force constants (26 atoms): 10 s on 4 vCPUs (AMD EPYC).", "phonopy, phonon density of states from given force constants (26 atoms): 4 s on 4 vCPUs (AMD EPYC).", "phonopy, phonon dispersion from given force constants (26 atoms): 2 s on 4 vCPUs (AMD EPYC).", "Together these used 18 vCPU-hours."]}}